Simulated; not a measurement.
{"material": "amorphous Si₆₆Ba₃₄ oxide", "nominal_atomic_percent": {"Ba": 12.78, "O": 62.41, "Si": 24.81}, "how_its_cells_were_made": "The learned potential PET-MAD-S 1.6 cooled 6 melts of about 101 atoms (starting temperature 4000 to 4400 K) at 88 to 96 K/ps, with its pressure corrected to DFT's, to 45% of their starting temperature, and then to 300 K in a few ps. VASP, in r²SCAN+rVV10 without spin, then relaxed each glass's atoms and volume at 0 K. Springs kept the hot anions from pairing. So fast a quench leaves more disorder than a real glass has, and the composition may really crystallise or unmix.", "cell": "Number 5 of 6. One cell's values scatter about the glass's.", "atoms_in_the_cell": {"Ba": 13, "O": 63, "Si": 25}, "structure": {"method": "A learned potential's quench, last relaxed in r²SCAN+rVV10 by our DFT code.", "cubic_cell_side_angstrom": 11.727, "positions_angstrom": {"Ba": [[8.85, 2.46, 4.61], [8.46, 7.28, 6.9], [10.3, 3.85, 1.01], [1.21, 0.57, 2.45], [4.43, 4.92, 7.85], [4.76, 3.43, 3.52], [2.19, 7.97, 1.26], [1.0, 8.44, 5.81], [5.5, 7.48, 10.62], [5.42, 9.64, 7.36], [9.71, 10.63, 5.23], [7.48, 1.12, 8.37], [2.48, 4.16, 0.13]], "O": [[3.45, 1.8, 1.81], [0.39, 11.31, 10.42], [0.98, 2.17, 11.32], [1.18, 2.04, 4.94], [1.97, 10.6, 0.68], [6.53, 5.92, 4.01], [8.92, 10.81, 1.12], [6.78, 9.71, 0.02], [2.84, 6.56, 10.43], [1.94, 4.57, 4.43], [6.47, 3.42, 8.57], [2.03, 9.07, 10.31], [0.44, 3.14, 2.69], [4.05, 3.04, 6.19], [10.7, 8.64, 4.08], [10.52, 8.91, 8.41], [4.39, 1.43, 11.05], [3.21, 5.46, 2.29], [10.97, 6.06, 3.49], [1.0, 7.46, 8.57], [11.32, 8.02, 10.78], [5.7, 4.99, 10.5], [7.87, 7.4, 9.59], [10.17, 0.48, 3.08], [4.63, 8.64, 0.98], [2.86, 11.43, 9.89], [6.26, 1.63, 4.15], [0.27, 5.79, 0.41], [2.01, 7.28, 3.86], [8.08, 9.78, 7.8], [5.64, 10.75, 4.78], [8.94, 5.37, 4.97], [4.93, 11.29, 1.19], [9.46, 6.33, 11.58], [8.35, 4.82, 9.73], [8.99, 10.3, 10.25], [10.1, 11.4, 8.06], [3.88, 1.74, 8.52], [6.52, 9.68, 2.58], [0.48, 1.15, 7.39], [2.83, 0.6, 6.37], [5.37, 0.76, 6.59], [7.75, 0.36, 5.81], [5.17, 8.23, 4.4], [0.7, 11.17, 5.29], [5.89, 6.72, 6.51], [4.06, 5.87, 4.81], [10.72, 0.9, 0.49], [8.25, 4.38, 2.66], [11.18, 4.0, 5.04], [10.72, 1.64, 9.6], [7.61, 8.99, 5.0], [5.96, 1.97, 1.26], [5.4, 11.38, 9.23], [8.53, 1.72, 1.48], [10.27, 6.4, 9.07], [10.83, 7.87, 1.56], [8.7, 7.08, 2.95], [3.61, 8.02, 8.35], [10.99, 6.52, 6.17], [9.7, 2.06, 7.12], [7.43, 0.46, 11.22], [7.48, 2.99, 11.08]], "Si": [[1.83, 10.61, 10.82], [5.45, 6.72, 4.97], [2.73, 5.87, 3.77], [6.89, 4.08, 9.96], [8.09, 5.68, 3.54], [11.25, 7.69, 9.2], [10.29, 7.51, 3.06], [4.58, 1.12, 0.92], [8.04, 10.69, 11.49], [10.94, 6.96, 0.23], [7.3, 1.81, 0.4], [2.43, 7.75, 9.42], [1.25, 0.77, 6.0], [6.27, 0.48, 5.23], [4.18, 0.58, 9.67], [6.33, 9.38, 4.16], [4.0, 1.62, 6.89], [5.63, 9.83, 1.24], [9.61, 0.47, 1.6], [10.62, 5.53, 5.01], [9.37, 10.08, 8.68], [10.7, 1.22, 8.0], [11.66, 1.09, 10.84], [8.9, 6.29, 10.01], [0.77, 3.46, 4.22]]}}, "density": {"method": "The volume that VASP's r²SCAN+rVV10 gave after the learned potential's quench.", "known_error": "It was 4% from the measured density (root mean square) in 45 oxide glasses and dense films.", "g_per_cm3": 3.6}, "thermal_conductivity": {"method": "Calculated by the harmonic theory of Allen and Feldman, in r²SCAN+rVV10 without spin, by our plane-wave PAW DFT code. That relaxed the cell's atoms again at its volume, to 0.003 eV/Å, and found its force constants by perturbation theory, at 500 eV and Γ. They were interpolated to 4×4×4 wavevectors, with the long-ranged forces of the Born charges. A mode's diffusivity sums its couplings to the others by the heat flux, and we gave that sum's delta function a Gaussian's standard deviation of 1.2 meV, which is four spacings of the lower half of the modes. The modes have Bose–Einstein statistics, and the structure is frozen at every temperature. Anharmonicity, the long free paths of sound waves, any electrons' heat and a film's interfaces are left out.", "known_error": "It usually reads low, and it failed its check on films. For about 55 bulk oxide glasses at room temperature, it gave a median 0.8 of the measured value, and 0.65 to 1.1 for eight in ten. About a quarter of those were measured as diffusivities, which we multiplied by our own heat capacities. For 19 oxide and nitride films the median was 0.8 too, but that range was 0.5 to 1.6, and it predicted the changes between one laboratory's films no better than assuming none. In–Zn and In–Ga–Zn oxides read 0.45 to 0.75, and no oxide of Hf or Zr could be checked. Other temperatures are nearly unchecked, and the cold values can be much lower still, as Si₃N₄'s was at 100 K.", "at_300_k_w_per_m_k": 0.522, "along_x_y_and_z_at_300_k_w_per_m_k": [0.567, 0.523, 0.476], "by_temperature_w_per_m_k": {"100 K": 0.302, "150 K": 0.384, "200 K": 0.444, "250 K": 0.488, "300 K": 0.522, "400 K": 0.57, "500 K": 0.602, "600 K": 0.622}}, "dielectric_response": {"method": "Perturbation theory in r²SCAN+rVV10 by our DFT code, on a shifted 2×2×2 mesh, with the ions' part from the harmonic modes at Γ. One soft mode can dominate that part in a cell.", "known_error": "These weren't themselves checked against measurements. In 356 oxide cells both constants were a median 2% above those of a method in VASP, whose static constant erred by about 25% against measured oxides. That one was 1.6 to 1.8 times too high for five of nine films with much La or Zr, and only 0.4 to 0.6 of the four highest measured constants, those of Nb₂O₅, SrTa₂O₆, LaLuO₃ and a bismuth borate.", "electronic_dielectric_constant": 2.58, "static_dielectric_constant": 8.32, "mean_born_charges_e": {"Ba": 2.59, "O": -1.78, "Si": 3.12}}, "run_times": ["r²SCAN+rVV10 relaxation, perturbation theory with a field and Allen–Feldman sums in our DFT code (101 atoms): 780 s on 16 vCPUs (AMD EPYC)."]}